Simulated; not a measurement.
{"formula": "Mg4AgAu5", "space_group": "P4/mmm", "property": "orbital make-up of the electronic states", "method": {"name": "r²SCAN, with Löwdin's projections of the states", "program": "our DFT code", "known_error": "In our tests on 61 crystals, our DFT code and VASP agreed within 0.05 eV on a centre and 1 point on a share nine times in ten, but another choice of orbitals often changes a share by 10 to 60% of itself, and typically moves a centre by 0.1 eV, or by 0.3 for an early metal's d and 0.7 for a metal's p."}, "notes": ["Our DFT code projects the states on free atoms' orbitals, made orthogonal by Löwdin's method, and our own script averages over energy, so counts and shares are approximate.", "A shell's centre is the mean energy of the middle 80% of its filled states, over all its element's atoms, and its marks are the means around their 10% and 90% points. Its count includes its share of the bonds, so a formally empty shell has one too.", "Energies are from the Fermi level, and states are counted down to −12 eV. A shell may have gaps between its marks, so its centre is a mean and needn't be a level. Weight in a distant band can pull a mark far out, and the centre too.", "Densities of states are of both spins, and are converged to about 5%, except beside narrow peaks and in dips. Those at the Fermi level are averaged over about 0.1 eV, so beside a steep edge they take in its tail.", "These states are calculated without spin–orbit coupling, which would split Au 5d."], "caution": "Some of these results are doubtful; see the notes after them.", "structure": {"cell": {"a": 3.274, "c": 16.309}, "sites": [["Mg", "2g", 0, 0, 0.1983], ["Mg", "2g", 0, 0, 0.3995], ["Ag", "1a", 0, 0, 0], ["Au", "1d", 0.5, 0.5, 0.5], ["Au", "2h", 0.5, 0.5, 0.1046], ["Au", "2h", 0.5, 0.5, 0.2997]], "relaxed_in": "r²SCAN", "starting_structure": "a calculated one from the Alexandria database"}, "values": {"filled_shells": {"Ag 4d": {"electrons_per_atom": 9.9, "centre_eV": -4.59, "lower_mark_eV": -6.1, "upper_mark_eV": -3.2}, "Au 5d": {"electrons_per_atom": 9.8, "centre_eV": -4.92, "lower_mark_eV": -6.1, "upper_mark_eV": -3.5}}, "states_at_the_fermi_level_per_eV_per_atom": 0.26, "mean_states_per_eV_per_atom_in_ranges_from_the_fermi_level": {"−1.5 to 0 eV": 0.27, "−0.3 to 0 eV": 0.27, "0 to 0.3 eV": 0.26, "0 to 1.5 eV": 0.25}, "shares_at_the_fermi_level_percent": {"Au 5d": 9, "Ag 4d": 1, "the rest": 90}, "states_at_the_fermi_level_per_eV_per_atom_of_its_element": {"Ag 4d": 0.039, "Au 5d": 0.047}}, "ground_state": {"method": "r²SCAN", "program": "our DFT code", "energy_above_hull_meV_per_atom": 6, "magnetic_order": "none"}, "notes_on_the_results": {"notes": ["Within 1.5 eV of the Fermi level the density of states, per eV and atom and averaged over about 0.1 eV, is highest (0.28) at −0.90 eV. Within 1.5 eV of the Fermi level it is lowest (0.24) at +1.40 eV.", "The rest of the states lies in shells that aren't named, such as most elements' outer s, or in no orbital, as between the atoms. At the Fermi level it is so large that the named shells are a poor description. Most metals' empty p shells aren't projected on, so their neighbours' counts and shares take in part of that weight."]}, "run_times": {"this_property": ["Our DFT code, r²SCAN single point with density of states (10 atoms, 363 k-points, 1,600-point k-mesh for the density of states): 14 s on 16 vCPUs (AMD EPYC)."]}}